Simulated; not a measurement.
{"formula": "FeTi6N4", "space_group": "Cmcm", "property": "band gap", "method": {"name": "HSE06, without phonons or spin–orbit coupling", "program": "dft", "known_error": "In our tests HSE06 closed several narrow gaps, of up to 0.3 eV, and an optical one of 0.75 eV. A zero can also be false where the real crystal has a lower symmetry."}, "notes": ["The calculation keeps the crystal's symmetry, so it could miss a gap that needs orbitals or charges to order, or atoms to pair."], "values": {"band_gap_eV": 0.0}, "structure": {"cell": {"a": 2.988, "b": 10.12, "c": 15.78}, "sites": [["Fe", "4c", 0, 0.1636, 0.25], ["Ti", "4a", 0, 0, 0], ["Ti", "4c", 0, 0.8442, 0.25], ["Ti", "8f", 0, 0.2758, 0.0814], ["Ti", "8f", 0, 0.4564, 0.6541], ["N", "8f", 0, 0.0924, 0.621], ["N", "8f", 0, 0.3618, 0.5395]], "relaxed_in": "r²SCAN", "starting_structure": "a calculated one from the Alexandria database"}, "ground_state": {"method": "r²SCAN", "program": "dft", "energy_above_hull_meV_per_atom": 43, "band_gap_eV": 0.0, "magnetic_order": "none"}, "run_times": {"this_property": ["HSE06 single point with band energies (22 atoms, 96 k-points, bands at 9 k-points): 95 s on 16 vCPUs (AMD EPYC).", "HSE06 single point (22 atoms, 96 k-points): 53 s on 16 vCPUs (AMD EPYC).", "Together these used 39 vCPU-minutes."]}}